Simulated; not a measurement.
{"formula": "FeRh2Pt5", "space_group": "Fmmm", "property": "band gap", "method": {"name": "HSE06, without phonons or spin–orbit coupling", "program": "dft", "known_error": "In our tests HSE06 closed several narrow gaps, of up to 0.3 eV, and an optical one of 0.75 eV. A zero can also be false where the real crystal has a lower symmetry."}, "notes": ["The remaining notes are on the crystal's structure and ground state.", "r²SCAN puts the magnetic metals Cr, Fe and Co too low in energy beside many of their compounds, so one that has been made can seem unstable, most of all where that element is among its competing phases.", "The magnetic orders were compared without spin–orbit coupling, which is strong on Rh, and can change which is lowest.", "r²SCAN can give a metal moments that are too large, or that the real one lacks, and can choose the wrong order."], "structure": {"cell": {"a": 5.476, "b": 7.839, "c": 10.955}, "sites": [["Fe", "4a", 0, 0, 0], ["Rh", "8i", 0, 0, 0.2481], ["Pt", "4b", 0, 0, 0.5], ["Pt", "16j", 0.25, 0.25, 0.1252]], "relaxed_in": "r²SCAN", "starting_structure": "a calculated one from the Alexandria database"}, "values": {"band_gap_eV": 0.0}, "ground_state": {"method": "r²SCAN", "program": "dft", "energy_above_hull_meV_per_atom": 38, "band_gap_eV": 0.0, "band_gap_with_spin_orbit_eV": 0.0, "magnetic_order": "ferromagnetic"}, "notes_on_the_results": {"notes": ["Neither spin has a gap at the Fermi level in HSE06."]}, "run_times": {"this_property": ["HSE06 single point with band energies (8 atoms, 189 k-points, bands at 15 k-points, spin-polarised): 81 s on 16 vCPUs (AMD EPYC).", "HSE06 single point (8 atoms, 189 k-points, spin-polarised): 60 s on 16 vCPUs (AMD EPYC).", "Together these used 38 vCPU-minutes."]}}